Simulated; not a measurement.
{"formula": "Ca(BH4)2", "space_group": "Fddd", "property": "Seebeck coefficient against doping and temperature", "of": {"carriers": "electrons"}, "method": {"name": "Boltzmann equation at a constant relaxation time, on HSE06's bands with spin–orbit coupling, as our own script fitted them to its levels and r²SCAN's", "program": "The DFT code and BoltzTraP2 26.3.1", "known_error": "In our only tests with gaps over 1 eV in r²SCAN, on three oxides and TiCoSb, whose gaps reach 2.2 eV, it fell short of all 14 measured coefficients, typically by a third."}, "notes": ["BoltzTraP2 interpolated the bands from 134 k-points that symmetry leaves distinct, and misses further points near the edges by about 2 meV.", "Each mass is that of one parabolic band with as many electrons and the same conductivity or Seebeck coefficient.", "The values without an axis are for grains of all orientations side by side.", "While one sign of carrier conducts, the coefficient depends on how the relaxation time changes with energy, and not on its length. The second set of values has scattering in proportion to the density of states, which in doped crystals missed measurements by more, nearly always falling short, and sometimes had the wrong sign.", "The highest power factor is sought among the dopings of 10¹⁷ to 10²¹ per cm³ that give the coefficient the carriers' own sign, and leave the Fermi level within 0.5 eV of the gap.", "Doping only moves the Fermi level in the static crystal's bands, which is crude at 10²¹ per cm³. Phonon drag and polarons are left out, and whether the crystal can be so doped or so heated isn't calculated.", "The remaining notes are on the crystal's structure and ground state.", "The gap in r²SCAN is typically 20 to 30% too narrow, by our tests."], "structure": {"origin_choice": 2, "cell": {"a": 7.351, "b": 8.746, "c": 12.969}, "sites": [["Ca", "8a", 0.125, 0.125, 0.125], ["B", "16g", 0.125, 0.125, 0.3487], ["H", "32h", 0.0119, 0.3719, 0.205], ["H", "32h", 0.1108, 0.0126, 0.4031]], "relaxed_in": "r²SCAN", "starting_structure": "a calculated one from the Materials Project"}, "values": {"net_doping_per_cm3": [1e+18, 1e+19, 1e+20, 1e+21], "seebeck_coefficient_microvolt_per_K": {"300 K": [-441, -248, -89, -18], "600 K": [-532, -336, -154, -41], "900 K": [-586, -389, -200, -66]}, "seebeck_coefficient_with_scattering_by_density_of_states_microvolt_per_K": {"300 K": [-391, -202, -59, 18], "600 K": [-482, -286, -111, 20], "900 K": [-532, -335, -148, 8]}, "seebeck_coefficient_by_axis_microvolt_per_K": {"a": {"300 K": [-441, -247, -88, -17], "600 K": [-531, -334, -152, -43], "900 K": [-584, -387, -198, -71]}, "b": {"300 K": [-442, -249, -90, -22], "600 K": [-534, -337, -156, -47], "900 K": [-590, -392, -204, -72]}, "c": {"300 K": [-441, -248, -88, -5], "600 K": [-530, -334, -151, -15], "900 K": [-580, -382, -192, -33]}}, "conductivity_over_relaxation_time_1e18_per_ohm_m_s": {"300 K": [0.044, 0.44, 4.3, 32], "600 K": [0.043, 0.43, 4.2, 30], "900 K": [0.041, 0.41, 3.9, 28]}, "conductivity_over_relaxation_time_by_axis_1e18_per_ohm_m_s": {"a": {"300 K": [0.048, 0.48, 4.6, 32], "600 K": [0.046, 0.46, 4.4, 31], "900 K": [0.043, 0.43, 4.2, 29]}, "b": {"300 K": [0.061, 0.6, 5.9, 49], "600 K": [0.059, 0.59, 5.8, 46], "900 K": [0.057, 0.57, 5.6, 42]}, "c": {"300 K": [0.024, 0.24, 2.3, 15], "600 K": [0.023, 0.23, 2.2, 14], "900 K": [0.022, 0.22, 2.1, 12]}}, "fermi_level_above_the_conduction_band_bottom_eV": {"300 K": [-0.07, 0.0, 0.11, 0.47], "600 K": [-0.19, -0.07, 0.09, 0.44], "900 K": [-0.34, -0.15, 0.05, 0.41]}, "conductivity_mass_in_electron_masses": {"300 K": [0.64, 0.64, 0.66, 0.88], "600 K": [0.66, 0.66, 0.68, 0.94], "900 K": [0.69, 0.7, 0.72, 1.0]}, "seebeck_mass_in_electron_masses": {"300 K": [0.67, 0.67, 0.68, 0.59], "600 K": [0.67, 0.68, 0.68, 0.68], "900 K": [0.68, 0.68, 0.69, 0.76]}, "highest_power_factor_over_relaxation_time_1e10_W_per_m_K2_s": {"300 K": 3.6, "600 K": 9.9, "900 K": 17}, "doping_at_that_power_factor_per_cm3": {"300 K": 5e+19, "600 K": 1e+20, "900 K": 2e+20}, "seebeck_coefficient_at_that_power_factor_microvolt_per_K": {"300 K": -129, "600 K": -136, "900 K": -145}, "gap_of_these_bands_eV": 6.29}, "ground_state": {"method": "r²SCAN", "program": "dft", "energy_above_hull_meV_per_atom": 0, "magnetic_order": "none"}, "notes_on_the_results": {"notes": ["The bands are r²SCAN's, corrected by a fit to HSE06's own levels at 59 k-points. Near the edges the fit misses a point that is left out of it by about 3 meV, on average.", "The bands have a gap of 6.29 eV, against a gap of 5.38 eV in r²SCAN with spin–orbit coupling.", "Within 0.3 eV of their bottom, the conduction bands have minima at Γ (one valley).", "The remaining notes are on the crystal's structure and ground state.", "The crystal's relaxation began in space group Fdd2 with 22 atoms in the primitive cell, and ended within 0.03 Å of the higher symmetry of space group Fddd."]}, "run_times": {"this_property": ["r²SCAN+SOC single point with band energies, 4 runs (22 atoms, 45 k-points): from 8 s (bands at 35 k-points) to 27 s (bands at 40 k-points) on 16 vCPUs, summing to 65 s.", "Gaussian-process model of a hybrid's correction to the bands, 3 runs: 2 s each on 4 vCPUs (AMD EPYC), summing to 6 s.", "HSE06+SOC single point with band energies, 2 runs (22 atoms, 32 k-points, light settings): 75 s (bands at 28 k-points) and 2.7 min (bands at 20 k-points) on 16 vCPUs.", "BoltzTraP2, band interpolation and Boltzmann transport (22 atoms, 11 bands, 134 irreducible k-points): 10 s on 4 vCPUs (AMD EPYC).", "BoltzTraP2, band interpolation and search for valleys (22 atoms, 11 bands, 134 irreducible k-points): 3 s on 4 vCPUs (AMD EPYC).", "Together these used 82 vCPU-minutes."]}}